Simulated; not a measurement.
{"formula": "Rb", "space_group": "Im-3m", "property": "relaxed structure and ground state", "method": {"name": "optB86b-vdW", "program": "VASP 6.6.1", "in_general": "The crystal is relaxed with density functional theory in VASP, a plane-wave PAW code, using optB86b-vdW, a nonlocal van der Waals functional, with spin. DFT starts from a learned potential's guess (PET-MAD or PET-OMat) where that lies near the starting structure, and from the starting structure too where the guess goes far. A few collinear magnetic orders are tried wherever a moment survives, and the relaxation keeps the starting symmetry unless such an order lowers it. All this is at 0 K, for perfectly ordered crystals, without zero-point energy, spin–orbit coupling or a Hubbard U. VASP gives the energies, forces and stresses, and our own optimiser moves the atoms and the cell, with the stress corrected for the finite cutoff."}, "values": {"volume_Å3_per_atom": 84.72, "density_g_per_cm3": 1.68, "formation_energy_eV_per_atom": 0.0, "band_gap_eV": 0.0, "magnetic_order": "none"}, "structure": {"cell": {"a": 5.534}, "sites": [["Rb", "2a", 0, 0, 0]], "relaxed_in": "optB86b-vdW", "starting_structure": "a measured one from the Crystallography Open Database", "before_relaxation": {"space_group": "Im-3m", "cell": {"a": 5.609}, "sites": [["Rb", "2a", 0, 0, 0]]}}, "measured": ["Measured at 77 K: a = 5.609 Å (Kelly and Pearson, Canadian Journal of Physics, 1955; COD 9012877). The relaxed volume is 4.0% smaller."], "notes_on_the_results": {"notes": ["Relaxed Rb: space group Im-3m, 1 atom in the primitive cell, 84.72 Å³ per atom, 1.68 g/cm³", "Neighbours: Rb has 8 Rb at 4.79 Å [cube].", "Formation energy: 0.000 eV per atom, from bcc Rb (space group Im-3m).", "Magnetism: no moments survive from a start with parallel spins. The first, coarse run had moments, which died in the relaxation.", "Band gap (optB86b-vdW): none, so it is a metal. The density of states at the Fermi level, averaged over about 0.1 eV, is 0.90 per eV per atom."]}, "run_times": {"this_calculation": ["VASP, optB86b-vdW single point (1 atom, 4×4×4 k-mesh, spin-polarised, light settings): 19 s on 16 vCPUs (Intel Xeon).", "The learned potential PET-OMat, finite-difference Hessian to precondition DFT's relaxation, 3 runs (1 atom): 8 to 12 s each on 4 vCPUs (Intel Xeon), summing to 29 s.", "VASP, optB86b-vdW relaxation, 3 runs (1 atom): from 59 s (11×11×11 k-mesh, 3 steps) to 88 s (8×8×8 k-mesh, spin-polarised, 4 steps) on 16 vCPUs (AMD EPYC), summing to 3.8 min.", "VASP, optB86b-vdW single point with band energies (1 atom, 8×8×8 k-mesh, bands at 68 k-points): 25 s on 16 vCPUs (AMD EPYC).", "Together these used 75 vCPU-minutes."]}}